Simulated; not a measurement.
{"formula": "CrS6F2", "space_group": "C2/m", "property": "infrared spectrum", "method": {"name": "r²SCAN+rVV10, from the harmonic vibrations at Γ and the Born charges, with those charges from Berry phases, and with the electronic permittivity in HSE06", "program": "dft", "known_error": "In our tests of r²SCAN on 200 measured infrared and Raman lines of 41 crystals, half of the frequencies were within 1.6% and nine in ten within 7%, soft ones worst, but no intensity was compared with a measurement; none of those tests was on a magnet."}, "notes": ["By symmetry, the optical modes are 6Ag + 6Bg, seen in Raman spectra alone; and 5Au + 7Bu, seen in infrared spectra alone.", "Only a few kinds of bond are examined in naming a mode's motion, so it may also stretch others.", "The lines are at their harmonic, transverse frequencies, and a negative one is imaginary. Stability away from Γ wasn't calculated. Intensities are areas, averaged over directions and for a mole of the formula as it's written. A relative one has the largest as 100, and is null where symmetry forbids the line. Brackets give the direction of the field that is absorbed. Only the main shares of the kinetic energy are given.", "The remaining notes are on the crystal's structure and ground state.", "Without a U, the gap in r²SCAN+rVV10 of a compound with moments on an open d shell can be several times too narrow.", "r²SCAN+rVV10 can choose the wrong magnetic order, or give one to a crystal that really has none."], "caution": "Some of these results are doubtful; see the notes after them.", "values": {"infrared_active_lines": 12, "strongest_line_cm-1": null, "as_calculated_for_the_unstable_structure": {"strongest_line_cm-1": 243, "its_intensity_km_per_mol": 567, "total_intensity_km_per_mol": 1133, "highest_polar_longitudinal_frequency_cm-1": 464, "lines": [{"frequency_cm-1": -143, "symmetry": "Bg", "relative_intensity": null, "raman_active": true, "kinetic_energy": "F 99%", "motion": "stretches Cr–F"}, {"frequency_cm-1": 25, "symmetry": "Bg", "relative_intensity": null, "raman_active": true, "kinetic_energy": "S 61%, F 39%"}, {"frequency_cm-1": 54, "symmetry": "Bu (⊥ b)", "relative_intensity": 0, "raman_active": false, "kinetic_energy": "Cr 47%, S 32%, F 21%"}, {"frequency_cm-1": 89, "symmetry": "Au (∥ b)", "relative_intensity": 0, "raman_active": false, "kinetic_energy": "Cr 42%, S 32%, F 26%"}, {"frequency_cm-1": 114, "symmetry": "Bu (⊥ b)", "relative_intensity": 1, "raman_active": false, "kinetic_energy": "Cr 41%, S 34%, F 25%"}, {"frequency_cm-1": 119, "symmetry": "Bg", "relative_intensity": null, "raman_active": true, "kinetic_energy": "F 57%, S 43%"}, {"frequency_cm-1": 120, "symmetry": "Ag", "relative_intensity": null, "raman_active": true, "kinetic_energy": "S 100%"}, {"frequency_cm-1": 124, "symmetry": "Bg", "relative_intensity": null, "raman_active": true, "kinetic_energy": "S 96%"}, {"frequency_cm-1": 173, "symmetry": "Bg", "relative_intensity": null, "raman_active": true, "kinetic_energy": "S 100%"}, {"frequency_cm-1": 200, "symmetry": "Ag", "relative_intensity": null, "raman_active": true, "kinetic_energy": "S 100%"}, {"frequency_cm-1": 202, "symmetry": "Au (∥ b)", "relative_intensity": 0, "raman_active": false, "kinetic_energy": "S 100%"}, {"frequency_cm-1": 210, "symmetry": "Bu (⊥ b)", "relative_intensity": 2, "raman_active": false, "kinetic_energy": "S 95%"}, {"frequency_cm-1": 231, "symmetry": "Bu (⊥ b)", "relative_intensity": 31, "raman_active": false, "kinetic_energy": "F 61%, Cr 35%"}, {"frequency_cm-1": 243, "symmetry": "Bu (⊥ b)", "relative_intensity": 100, "raman_active": false, "kinetic_energy": "F 62%, Cr 32%", "motion": "stretches Cr–F"}, {"frequency_cm-1": 269, "symmetry": "Bu (⊥ b)", "relative_intensity": 2, "raman_active": false, "kinetic_energy": "S 94%"}, {"frequency_cm-1": 276, "symmetry": "Ag", "relative_intensity": null, "raman_active": true, "kinetic_energy": "S 100%"}, {"frequency_cm-1": 314, "symmetry": "Au (∥ b)", "relative_intensity": 0, "raman_active": false, "kinetic_energy": "S 98%", "motion": "stretches S–S"}, {"frequency_cm-1": 364, "symmetry": "Au (∥ b)", "relative_intensity": 58, "raman_active": false, "kinetic_energy": "F 60%, Cr 38%", "motion": "stretches Cr–F"}, {"frequency_cm-1": 400, "symmetry": "Ag", "relative_intensity": null, "raman_active": true, "kinetic_energy": "S 99%", "motion": "stretches S–S"}, {"frequency_cm-1": 415, "symmetry": "Bg", "relative_intensity": null, "raman_active": true, "kinetic_energy": "S 100%", "motion": "stretches S–S"}, {"frequency_cm-1": 431, "symmetry": "Ag", "relative_intensity": null, "raman_active": true, "kinetic_energy": "F 99%"}, {"frequency_cm-1": 432, "symmetry": "Bu (⊥ b)", "relative_intensity": 1, "raman_active": false, "kinetic_energy": "S 100%", "motion": "stretches S–S"}, {"frequency_cm-1": 464, "symmetry": "Au (∥ b)", "relative_intensity": 1, "raman_active": false, "kinetic_energy": "S 100%", "motion": "stretches S–S"}, {"frequency_cm-1": 477, "symmetry": "Ag", "relative_intensity": null, "raman_active": true, "kinetic_energy": "S 100%", "motion": "stretches S–S"}]}}, "structure": {"cell": {"a": 9.183, "b": 10.55, "c": 3.444, "beta": 87.29}, "sites": [["Cr", "2a", 0, 0, 0], ["S", "4i", 0.2965, 0, 0.8929], ["S", "8j", 0.1022, 0.3439, 0.8658], ["F", "4h", 0, 0.1114, 0.5]], "relaxed_in": "r²SCAN+rVV10", "starting_structure": "a calculated one from the Alexandria database"}, "ground_state": {"method": "r²SCAN+rVV10", "program": "dft", "energy_above_hull_meV_per_atom": 314, "magnetic_order": "antiferromagnetic"}, "notes_on_the_results": {"notes": ["Those differ slightly, which adds to the error of any difference between the runs, and can by itself fail a check.", "The field's k-mesh was a little too coarse. So HSE06's response is corrected by half of the change that PBEsol+U shows from that mesh to a converged one, since HSE06's electronic permittivity changed by about that share in our tests. Uncorrected, the mean electronic permittivity is 4.22. In our tests HSE06's electronic permittivity was 5% below the measured one in MnO, and 7 to 25% below PBEsol+U's in four oxides.", "No line or strength counts as a value, since the structure is unstable.", "The Born charges, as means over directions and each element's atoms, are 2.57 for Cr, 0.05 for S and −1.42 for F. A line's dipole needn't follow from the mean Born charges, since their principal values run from 1.99 to 3.44 for Cr, from −0.41 to 0.44 for S and from −1.88 to −0.90 for F.", "An imaginary frequency means that in r²SCAN+rVV10 the crystal would distort along that vibration. Moving the atoms along the vibration at 143i cm⁻¹ would lower the space group to P-1."]}, "run_times": {"this_property": ["r²SCAN+rVV10 finite-difference Γ-point phonons with their ground state (18 atoms, 75 k-points, spin-polarised): 3.2 min on 16 vCPUs (AMD EPYC).", "r²SCAN+rVV10 single point with Berry-phase polarisation, 16 runs (18 atoms, 6×6×6 k-mesh, spin-polarised): 13 to 57 s each on 16 vCPUs (AMD EPYC), summing to 11 min.", "HSE06 single point (18 atoms, 24 k-points, spin-polarised): 23 s on 16 vCPUs (AMD EPYC).", "HSE06 DFPT permittivity and Born charges with their ground state (18 atoms, 24 k-points, spin-polarised): 37 min on 32 vCPUs (AMD EPYC).", "PBEsol+U single point, 4 runs (18 atoms, spin-polarised): from 8 s to 11 s (both of those: 16 k-points, light settings) on 4 vCPUs (AMD EPYC), summing to 39 s.", "PBEsol+U single point (18 atoms, 120 k-points, spin-polarised): 10 s on 16 vCPUs (AMD EPYC).", "PBEsol+U search for the lowest filling of the orbitals, 2 runs (18 atoms, 12 k-points, spin-polarised, light settings): 5 to 19 s each on 4 vCPUs (AMD EPYC).", "PBEsol+U single point with band energies, 4 runs (18 atoms, 120 k-points, spin-polarised): from 11 s (bands at 15 k-points) to 22 s (bands at 78 k-points) on 16 vCPUs (AMD EPYC), summing to 57 s.", "PBEsol+U DFPT permittivity and Born charges with their ground state (18 atoms, 24 k-points, spin-polarised): 78 s on 16 vCPUs (AMD EPYC).", "PBEsol+U DFPT permittivity and Born charges with their ground state (18 atoms, 75 k-points, further k-points of its own for the field's response, spin-polarised): 34 s on 16 vCPUs (AMD EPYC).", "Together these used 24 vCPU-hours."]}}